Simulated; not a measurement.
{"material": "amorphous Ga₀.₈Ta₀.₂O₁.₇ on InAs", "family": "amorphous insulators on silicon, germanium and other cubic channels", "design": {"channel": "InAs", "host": "Ga", "guest": "Ta", "share": 0.2, "nitrogen": 0}, "what": "one periodic stack of amorphous Ga₀.₈Ta₀.₂O₁.₇ and InAs(001), with two interfaces", "formula": "Ga51In48Ta13As40O121", "method": "A stack is periodic, with two abrupt interfaces on InAs(001), and has no native oxide, interlayer, hydrogen or fixed charge. Both of the channel's faces end in In. The insulator has just enough extra anions to take the electrons of the faces' cut bonds. The insulator was melted and quenched between the faces by the learned potential PET-MAD, with every mass set to 25 u, under restraints that keep the channel whole, its back bonds free of anions, the anions apart and the film unpolarised. Then r²SCAN relaxed it for up to about eight steps at one k-point, with the channel's inner planes held, and lined up the two sides by the potentials at their atoms. The insulator's edges are medians over 6 cells of the glass alone, which PET-MAD quenched and r²SCAN relaxed. They are from PBE0 with 1/ε∞ of exact exchange, in one snapshot of PET-MAD's zero-point and 300 K vibrations. The channel's edges are HSE06's at r²SCAN's lattice, with the valence edge raised as spin–orbit coupling raises r²SCAN's. The code is our DFT code, but for the channel's lattice and spin–orbit shift and the glass's ε∞, which are VASP's.", "check_against_measurements": {"summary": "This method failed its check, against internal photoemission from one group on 12 channels and photoemission from seven groups on silicon. Between channels, a change in the insulator's conduction edge over the channel's valence edge was 0.68 eV off (root mean square), where 0.5 was allowed and predicting no change gives 0.70. A change of insulator was 0.69 eV off for electrons, against 0.64, and 0.87 for holes, against 0.92. Without silica, both were about twice as far off as predicting no change. Against internal photoemission, the conduction edges of insulators other than silica lay 0.5 eV too low on silicon, on average, and 0.5 eV too high on germanium. Barriers for holes were 0.7 eV too high on average, and Al₂O₃'s and HfO₂'s on silicon 0.9 to 2.3 eV too high. Nine of the alloy channels weren't compared, SiGe among them. The channel's gap, which the barrier for electrons subtracts, is unchecked, as are the density, the permittivity and the bonds.", "properties": {}}, "caveats": ["The potential feels no long-range field, and it sets where the ions near the interface end up, and so the interface's dipole. Melting eight pairs again in r²SCAN moved their mean barriers by up to 0.7 eV, and the standard errors leave that out.", "A stack has a gap if r²SCAN gives it over 0.3 eV at its one k-point. The others are averaged in, and the mean is unsound if they are the majority.", "By our own rule, a cell is partly crystallised if its cations' strongest Bragg peak is over half a perfect crystal's. Glassy ones have 0.15 to 0.4 of it, and some lie between.", "The hybrid's gaps of these glasses can miss those of real films by about 2 eV either way. Silica's is 9.9 eV against a measured 8.9 (Afanas'ev and Stesmans, 2000)."], "this_stack": {"electron_barrier_ev": 1.903, "hole_barrier_ev": 3.343, "r2scan_gap_at_one_k_point_ev": 1.239}, "mean_of_all_stacks": {"electron_barrier_ev": 2.05, "hole_barrier_ev": 3.192, "percent_with_a_gap": 100.0}, "partly_crystallised": false, "strongest_bragg_peak_of_the_cations": 0.156, "mean_atom_of_the_channel_faces": {"bonds_to_insulator_anions": 2.438, "bonds_to_insulator_cations": 0.375, "bonds_along_the_face": 0.0, "share_with_under_four_bonds": 0.0}, "largest_force_left_ev_angstrom": 0.117, "quench_ps": 15.0, "structure_from_learned_potential": {"lattice_angstrom": [[12.219, 0.0, 0.0], [0.0, 12.219, 0.0], [0.0, 0.0, 33.63]], "sites_fractional": [["In", 0.0097, 0.0096, 0.4397], ["In", 0.2185, 0.2439, 0.4586], ["In", 0.9473, 0.4876, 0.4658], ["In", 0.2638, 0.7675, 0.4634], ["In", 0.4655, 0.9959, 0.4448], ["In", 0.7759, 0.2464, 0.4516], ["In", 0.5385, 0.5455, 0.4437], ["In", 0.7731, 0.7757, 0.4565], ["As", 0.1156, 0.3937, 0.4149], ["As", 0.3587, 0.1432, 0.4052], ["As", 0.1389, 0.8676, 0.4086], ["As", 0.3744, 0.6396, 0.4097], ["As", 0.6368, 0.3743, 0.4103], ["As", 0.8804, 0.1328, 0.3984], ["As", 0.6241, 0.8829, 0.4105], ["As", 0.877, 0.6303, 0.4113], ["In", 0.0143, 0.2661, 0.3625], ["In", 0.2525, 0.0022, 0.3616], ["In", 0.0035, 0.7486, 0.3638], ["In", 0.2504, 0.5019, 0.366], ["In", 0.5035, 0.2533, 0.3633], ["In", 0.7461, 0.9994, 0.3622], ["In", 0.5043, 0.7558, 0.3633], ["In", 0.7555, 0.5037, 0.3634], ["As", 0.125, 0.125, 0.3179], ["As", 0.375, 0.375, 0.3179], ["As", 0.125, 0.625, 0.3179], ["As", 0.375, 0.875, 0.3179], ["As", 0.625, 0.125, 0.3179], ["As", 0.875, 0.375, 0.3179], ["As", 0.625, 0.625, 0.3179], ["As", 0.875, 0.875, 0.3179], ["In", 0.0, 0.0, 0.2725], ["In", 0.25, 0.25, 0.2725], ["In", 0.0, 0.5, 0.2725], ["In", 0.25, 0.75, 0.2725], ["In", 0.5, 0.0, 0.2725], ["In", 0.75, 0.25, 0.2725], ["In", 0.5, 0.5, 0.2725], ["In", 0.75, 0.75, 0.2725], ["As", 0.125, 0.375, 0.2271], ["As", 0.375, 0.125, 0.2271], ["As", 0.125, 0.875, 0.2271], ["As", 0.375, 0.625, 0.2271], ["As", 0.625, 0.375, 0.2271], ["As", 0.875, 0.125, 0.2271], ["As", 0.625, 0.875, 0.2271], ["As", 0.875, 0.625, 0.2271], ["In", 0.0, 0.25, 0.1817], ["In", 0.25, 0.0, 0.1817], ["In", 0.0, 0.75, 0.1817], ["In", 0.25, 0.5, 0.1817], ["In", 0.5, 0.25, 0.1817], ["In", 0.75, 0.0, 0.1817], ["In", 0.5, 0.75, 0.1817], ["In", 0.75, 0.5, 0.1817], ["As", 0.125, 0.125, 0.1362], ["As", 0.375, 0.375, 0.1362], ["As", 0.125, 0.625, 0.1362], ["As", 0.375, 0.875, 0.1362], ["As", 0.625, 0.125, 0.1362], ["As", 0.875, 0.375, 0.1362], ["As", 0.625, 0.625, 0.1362], ["As", 0.875, 0.875, 0.1362], ["In", 0.008, 0.996, 0.0906], ["In", 0.2546, 0.2456, 0.0901], ["In", 0.9963, 0.5023, 0.089], ["In", 0.2517, 0.7504, 0.0921], ["In", 0.5, 0.0025, 0.0896], ["In", 0.7424, 0.2581, 0.0889], ["In", 0.5082, 0.4908, 0.0893], ["In", 0.7489, 0.7503, 0.0909], ["As", 0.1311, 0.3761, 0.0465], ["As", 0.3691, 0.1157, 0.0407], ["As", 0.1281, 0.8651, 0.045], ["As", 0.3943, 0.6365, 0.0492], ["As", 0.6108, 0.366, 0.0351], ["As", 0.8883, 0.1387, 0.0517], ["As", 0.6245, 0.8738, 0.0444], ["As", 0.869, 0.6293, 0.0432], ["In", 0.0007, 0.2623, 0.9988], ["In", 0.2684, 0.9563, 0.9957], ["In", 0.9911, 0.7535, 0.9959], ["In", 0.2452, 0.5308, 0.0128], ["In", 0.4619, 0.2396, 0.9844], ["In", 0.7769, 0.9931, 0.0128], ["In", 0.5091, 0.7457, 0.9949], ["In", 0.7452, 0.5049, 0.997], ["O", 0.7386, 0.2048, 0.6275], ["O", 0.1702, 0.4896, 0.5752], ["O", 0.7914, 0.9341, 0.6191], ["O", 0.515, 0.0818, 0.4945], ["O", 0.6214, 0.584, 0.8733], ["O", 0.0398, 0.4775, 0.8314], ["O", 0.2256, 0.6428, 0.63], ["O", 0.7118, 0.3547, 0.7674], ["Ga", 0.6381, 0.0759, 0.5247], ["O", 0.7051, 0.1312, 0.7884], ["O", 0.3536, 0.0487, 0.5626], ["Ga", 0.8913, 0.9976, 0.716], ["O", 0.0279, 0.85, 0.766], ["Ga", 0.8858, 0.4207, 0.9326], ["Ga", 0.6616, 0.5656, 0.6995], ["Ga", 0.6494, 0.469, 0.8332], ["O", 0.8576, 0.5282, 0.5772], ["O", 0.2175, 0.0526, 0.6432], ["O", 0.4161, 0.695, 0.7986], ["O", 0.1514, 0.9235, 0.52], ["O", 0.4889, 0.7643, 0.8854], ["O", 0.3614, 0.484, 0.7488], ["O", 0.3532, 0.4633, 0.6467], ["Ga", 0.3647, 0.5899, 0.6182], ["O", 0.7593, 0.5495, 0.8079], ["Ga", 0.1074, 0.3511, 0.9155], ["O", 0.8588, 0.8403, 0.7001], ["O", 0.7608, 0.3161, 0.9294], ["Ga", 0.0729, 0.7073, 0.783], ["Ga", 0.8017, 0.1735, 0.9352], ["Ga", 0.3981, 0.3227, 0.6335], ["O", 0.7974, 0.714, 0.5242], ["Ga", 0.3164, 0.1195, 0.6079], ["Ga", 0.1791, 0.7834, 0.8692], ["O", 0.3521, 0.9084, 0.4807], ["O", 0.9754, 0.1431, 0.6383], ["Ga", 0.3064, 0.6131, 0.7734], ["O", 0.6171, 0.822, 0.67], ["O", 0.9048, 0.3074, 0.5613], ["Ga", 0.7269, 0.1745, 0.6792], ["O", 0.595, 0.2117, 0.7047], ["Ta", 0.7611, 0.0649, 0.8359], ["O", 0.9626, 0.3307, 0.89], ["Ga", 0.7542, 0.7028, 0.8171], ["Ga", 0.4518, 0.179, 0.6942], ["O", 0.3539, 0.6792, 0.6987], ["O", 0.3841, 0.8383, 0.9687], ["O", 0.5644, 0.1429, 0.5649], ["Ga", 0.8433, 0.722, 0.734], ["O", 0.7175, 0.9499, 0.5356], ["Ga", 0.1035, 0.8709, 0.7184], ["Ga", 0.4293, 0.1649, 0.5305], ["Ta", 0.4788, 0.6412, 0.8504], ["O", 0.6501, 0.7757, 0.5855], ["O", 0.9187, 0.9158, 0.9914], ["Ga", 0.9933, 0.9768, 0.7981], ["Ga", 0.3728, 0.9601, 0.7581], ["O", 0.3618, 0.2997, 0.6896], ["O", 0.893, 0.9654, 0.9107], ["O", 0.7507, 0.1245, 0.4934], ["O", 0.632, 0.559, 0.5659], ["O", 0.724, 0.5959, 0.6479], ["O", 0.9109, 0.0637, 0.7629], ["O", 0.1238, 0.04, 0.8035], ["O", 0.4763, 0.8564, 0.7419], ["O", 0.2501, 0.6573, 0.5071], ["Ta", 0.9658, 0.2824, 0.6153], ["Ta", 0.2338, 0.132, 0.8219], ["O", 0.73, 0.7845, 0.9001], ["O", 0.0668, 0.7164, 0.5675], ["O", 0.9626, 0.7478, 0.9324], ["Ga", 0.141, 0.5836, 0.9399], ["O", 0.133, 0.2381, 0.9484], ["O", 0.4372, 0.3154, 0.5299], ["O", 0.147, 0.3238, 0.513], ["O", 0.076, 0.1466, 0.4725], ["O", 0.55, 0.2096, 0.9305], ["O", 0.7583, 0.0292, 0.6928], ["O", 0.9357, 0.1495, 0.9549], ["O", 0.6647, 0.3397, 0.8553], ["O", 0.8742, 0.7308, 0.8444], ["O", 0.3455, 0.0342, 0.8027], ["Ga", 0.8609, 0.5348, 0.6324], ["Ta", 0.4748, 0.769, 0.6844], ["O", 0.1867, 0.6749, 0.7469], ["O", 0.6556, 0.9585, 0.8401], ["O", 0.8779, 0.9649, 0.8328], ["Ga", 0.3033, 0.9807, 0.6804], ["O", 0.9158, 0.3717, 0.7791], ["O", 0.0027, 0.5924, 0.6393], ["O", 0.0607, 0.8967, 0.6116], ["O", 0.0312, 0.9872, 0.6938], ["O", 0.1764, 0.5051, 0.6891], ["O", 0.9163, 0.3161, 0.4829], ["O", 0.6233, 0.6455, 0.968], ["Ga", 0.8016, 0.412, 0.5472], ["Ga", 0.0296, 0.7429, 0.6265], ["O", 0.2905, 0.2613, 0.7967], ["O", 0.2788, 0.5116, 0.9511], ["O", 0.8737, 0.92, 0.4638], ["O", 0.0984, 0.7654, 0.6788], ["O", 0.7101, 0.0773, 0.9636], ["Ga", 0.5635, 0.7531, 0.7694], ["O", 0.5532, 0.4942, 0.5015], ["Ga", 0.589, 0.3445, 0.7352], ["O", 0.1011, 0.2465, 0.8264], ["O", 0.6691, 0.3457, 0.5536], ["O", 0.8777, 0.3859, 0.6412], ["O", 0.4054, 0.3558, 0.8589], ["Ga", 0.1837, 0.338, 0.568], ["Ga", 0.1483, 0.6023, 0.5385], ["Ta", 0.3684, 0.4213, 0.9117], ["O", 0.3765, 0.5708, 0.8805], ["O", 0.8829, 0.7375, 0.6005], ["O", 0.5882, 0.4413, 0.6959], ["O", 0.299, 0.1429, 0.4993], ["O", 0.8869, 0.3852, 0.9863], ["Ga", 0.6068, 0.0745, 0.9235], ["O", 0.0804, 0.2203, 0.5722], ["Ta", 0.386, 0.384, 0.8039], ["O", 0.9466, 0.6415, 0.7655], ["O", 0.4088, 0.5297, 0.5709], ["O", 0.1314, 0.6487, 0.9879], ["Ta", 0.5154, 0.4338, 0.5514], ["O", 0.2745, 0.5049, 0.8125], ["Ga", 0.6242, 0.6468, 0.6098], ["O", 0.7269, 0.1207, 0.8878], ["O", 0.1554, 0.6444, 0.892], ["Ta", 0.8101, 0.2377, 0.7698], ["Ga", 0.7408, 0.8952, 0.6679], ["Ga", 0.2172, 0.1194, 0.9301], ["Ga", 0.3143, 0.4421, 0.7004], ["Ga", 0.69, 0.644, 0.919], ["O", 0.2449, 0.9159, 0.7259], ["O", 0.0385, 0.4721, 0.937], ["O", 0.3879, 0.0616, 0.7159], ["O", 0.5676, 0.6685, 0.7229], ["Ga", 0.0634, 0.0237, 0.6414], ["O", 0.1703, 0.6928, 0.8228], ["O", 0.4355, 0.1595, 0.6391], ["Ga", 0.9189, 0.6483, 0.5508], ["Ga", 0.1348, 0.5089, 0.6332], ["O", 0.4882, 0.3119, 0.7718], ["Ga", 0.3876, 0.9069, 0.9188], ["O", 0.7925, 0.5407, 0.9356], ["O", 0.4902, 0.6653, 0.6365], ["O", 0.6066, 0.7441, 0.8229], ["O", 0.2956, 0.2686, 0.5953], ["O", 0.0118, 0.5758, 0.5138], ["O", 0.8725, 0.2084, 0.8245], ["Ga", 0.6215, 0.3313, 0.9066], ["Ta", 0.9143, 0.8246, 0.8886], ["O", 0.049, 0.8559, 0.8634], ["Ga", 0.9818, 0.0035, 0.9528], ["O", 0.9444, 0.0965, 0.5297], ["Ta", 0.7822, 0.8441, 0.5753], ["Ta", 0.0106, 0.2276, 0.518], ["O", 0.535, 0.9542, 0.909], ["O", 0.3939, 0.8801, 0.6596], ["Ga", 0.6307, 0.2488, 0.5955], ["Ga", 0.8598, 0.5108, 0.7691], ["O", 0.5122, 0.5061, 0.8142], ["Ga", 0.2057, 0.6582, 0.6902], ["O", 0.3423, 0.044, 0.9459], ["O", 0.9161, 0.888, 0.5436], ["O", 0.7908, 0.49, 0.5003], ["O", 0.8298, 0.2243, 0.7152], ["Ta", 0.986, 0.3327, 0.8332], ["Ga", 0.2768, 0.9995, 0.5164], ["Ga", 0.0598, 0.8731, 0.5564], ["O", 0.2861, 0.8738, 0.8822], ["O", 0.3462, 0.2988, 0.9442], ["O", 0.6393, 0.6693, 0.4697], ["O", 0.1313, 0.0058, 0.9528], ["O", 0.7342, 0.7676, 0.7671], ["Ga", 0.8475, 0.9988, 0.5093], ["O", 0.8011, 0.5733, 0.7217], ["O", 0.2392, 0.1349, 0.8762], ["Ga", 0.6102, 0.851, 0.8755], ["O", 0.2101, 0.4151, 0.8844], ["Ga", 0.1702, 0.5395, 0.8507], ["Ga", 0.6865, 0.5989, 0.5151], ["O", 0.5258, 0.3555, 0.6068], ["O", 0.5188, 0.4303, 0.9251], ["O", 0.0937, 0.3608, 0.627]]}, "structure_after_r2scan": {"lattice_angstrom": [[12.219, 0.0, 0.0], [0.0, 12.219, 0.0], [0.0, 0.0, 33.63]], "sites_fractional": [["In", 0.0049, 0.0058, 0.4393], ["In", 0.2171, 0.2369, 0.4587], ["In", 0.9452, 0.4817, 0.466], ["In", 0.2593, 0.7625, 0.4659], ["In", 0.4617, 0.9897, 0.4452], ["In", 0.7728, 0.2414, 0.4529], ["In", 0.5343, 0.542, 0.4444], ["In", 0.7685, 0.771, 0.4567], ["As", 0.1159, 0.3912, 0.4159], ["As", 0.359, 0.1399, 0.4055], ["As", 0.1376, 0.8646, 0.4097], ["As", 0.3709, 0.6384, 0.4108], ["As", 0.6344, 0.3715, 0.4115], ["As", 0.8774, 0.1316, 0.3985], ["As", 0.6224, 0.8806, 0.4111], ["As", 0.876, 0.6271, 0.4119], ["In", 0.0134, 0.2653, 0.363], ["In", 0.2504, 0.0001, 0.362], ["In", 0.0019, 0.7476, 0.3642], ["In", 0.2489, 0.5007, 0.3661], ["In", 0.5027, 0.2519, 0.3634], ["In", 0.7439, 0.9974, 0.3623], ["In", 0.5022, 0.7535, 0.3637], ["In", 0.7535, 0.5014, 0.364], ["As", 0.125, 0.125, 0.3179], ["As", 0.375, 0.375, 0.3179], ["As", 0.125, 0.625, 0.3179], ["As", 0.375, 0.875, 0.3179], ["As", 0.625, 0.125, 0.3179], ["As", 0.875, 0.375, 0.3179], ["As", 0.625, 0.625, 0.3179], ["As", 0.875, 0.875, 0.3179], ["In", 0.0, 0.0, 0.2725], ["In", 0.25, 0.25, 0.2725], ["In", 0.0, 0.5, 0.2725], ["In", 0.25, 0.75, 0.2725], ["In", 0.5, 0.0, 0.2725], ["In", 0.75, 0.25, 0.2725], ["In", 0.5, 0.5, 0.2725], ["In", 0.75, 0.75, 0.2725], ["As", 0.125, 0.375, 0.2271], ["As", 0.375, 0.125, 0.2271], ["As", 0.125, 0.875, 0.2271], ["As", 0.375, 0.625, 0.2271], ["As", 0.625, 0.375, 0.2271], ["As", 0.875, 0.125, 0.2271], ["As", 0.625, 0.875, 0.2271], ["As", 0.875, 0.625, 0.2271], ["In", 0.0, 0.25, 0.1817], ["In", 0.25, 0.0, 0.1817], ["In", 0.0, 0.75, 0.1817], ["In", 0.25, 0.5, 0.1817], ["In", 0.5, 0.25, 0.1817], ["In", 0.75, 0.0, 0.1817], ["In", 0.5, 0.75, 0.1817], ["In", 0.75, 0.5, 0.1817], ["As", 0.125, 0.125, 0.1362], ["As", 0.375, 0.375, 0.1362], ["As", 0.125, 0.625, 0.1362], ["As", 0.375, 0.875, 0.1362], ["As", 0.625, 0.125, 0.1362], ["As", 0.875, 0.375, 0.1362], ["As", 0.625, 0.625, 0.1362], ["As", 0.875, 0.875, 0.1362], ["In", 0.0067, 0.9963, 0.0913], ["In", 0.2547, 0.2444, 0.0902], ["In", 0.9977, 0.4998, 0.0896], ["In", 0.2511, 0.7507, 0.0923], ["In", 0.4986, 0.0028, 0.0897], ["In", 0.7406, 0.2578, 0.0889], ["In", 0.5081, 0.4896, 0.0899], ["In", 0.7488, 0.7494, 0.0911], ["As", 0.127, 0.3704, 0.0464], ["As", 0.365, 0.1113, 0.0408], ["As", 0.1231, 0.8623, 0.046], ["As", 0.3903, 0.6326, 0.0502], ["As", 0.6046, 0.3614, 0.0357], ["As", 0.8834, 0.1341, 0.0524], ["As", 0.6187, 0.8684, 0.0452], ["As", 0.8659, 0.6233, 0.0447], ["In", 0.9934, 0.2559, 0.9996], ["In", 0.2623, 0.9511, 0.9964], ["In", 0.9853, 0.7485, 0.9981], ["In", 0.2401, 0.5272, 0.0143], ["In", 0.4561, 0.2355, 0.9852], ["In", 0.77, 0.9879, 0.0142], ["In", 0.5024, 0.74, 0.9959], ["In", 0.7387, 0.5006, 0.9994], ["O", 0.7302, 0.1948, 0.6283], ["O", 0.1632, 0.4802, 0.5769], ["O", 0.7898, 0.9239, 0.6201], ["O", 0.5147, 0.0758, 0.4943], ["O", 0.6133, 0.5736, 0.8755], ["O", 0.0288, 0.4699, 0.8335], ["O", 0.2195, 0.6325, 0.6314], ["O", 0.7043, 0.3439, 0.7684], ["Ga", 0.6368, 0.0685, 0.5249], ["O", 0.6991, 0.1238, 0.7898], ["O", 0.3489, 0.0426, 0.5633], ["Ga", 0.8829, 0.9887, 0.7156], ["O", 0.0214, 0.8425, 0.7671], ["Ga", 0.8759, 0.4126, 0.935], ["Ga", 0.6529, 0.5534, 0.7], ["Ga", 0.6421, 0.4606, 0.835], ["O", 0.8526, 0.519, 0.5781], ["O", 0.2117, 0.0436, 0.6435], ["O", 0.4082, 0.6851, 0.8], ["O", 0.1517, 0.9104, 0.5214], ["O", 0.4843, 0.7536, 0.8879], ["O", 0.3529, 0.4745, 0.7508], ["O", 0.3534, 0.456, 0.6484], ["Ga", 0.3575, 0.5798, 0.6183], ["O", 0.7528, 0.5398, 0.8097], ["Ga", 0.0961, 0.3427, 0.9162], ["O", 0.8496, 0.8303, 0.7014], ["O", 0.7489, 0.3103, 0.9326], ["Ga", 0.0633, 0.6989, 0.7839], ["Ga", 0.7904, 0.168, 0.937], ["Ga", 0.3956, 0.315, 0.6346], ["O", 0.7926, 0.706, 0.5266], ["Ga", 0.3106, 0.1131, 0.6085], ["Ga", 0.1708, 0.7724, 0.8709], ["O", 0.3514, 0.9016, 0.482], ["O", 0.969, 0.1331, 0.6383], ["Ga", 0.2978, 0.6042, 0.7747], ["O", 0.6107, 0.8104, 0.6712], ["O", 0.902, 0.2999, 0.5621], ["Ga", 0.7186, 0.1642, 0.6798], ["O", 0.5875, 0.199, 0.7066], ["Ta", 0.7537, 0.0576, 0.8373], ["O", 0.9502, 0.3235, 0.8917], ["Ga", 0.7468, 0.6938, 0.8181], ["Ga", 0.4449, 0.1677, 0.6948], ["O", 0.3467, 0.6687, 0.7006], ["O", 0.3774, 0.8324, 0.97], ["O", 0.561, 0.1341, 0.5652], ["Ga", 0.8328, 0.7115, 0.7347], ["O", 0.7165, 0.943, 0.5365], ["Ga", 0.0941, 0.8612, 0.7188], ["Ga", 0.4266, 0.1557, 0.5303], ["Ta", 0.4707, 0.6321, 0.8523], ["O", 0.6463, 0.7685, 0.5876], ["O", 0.9131, 0.9107, 0.9939], ["Ga", 0.9846, 0.971, 0.7979], ["Ga", 0.3633, 0.9487, 0.7582], ["O", 0.3593, 0.2912, 0.691], ["O", 0.8817, 0.9531, 0.9131], ["O", 0.7513, 0.119, 0.4952], ["O", 0.6254, 0.5517, 0.5665], ["O", 0.7158, 0.5835, 0.6488], ["O", 0.9041, 0.0568, 0.7621], ["O", 0.1137, 0.0363, 0.8037], ["O", 0.4672, 0.8444, 0.7428], ["O", 0.2453, 0.6504, 0.5093], ["Ta", 0.9621, 0.2739, 0.6161], ["Ta", 0.226, 0.1239, 0.8225], ["O", 0.7226, 0.7746, 0.9025], ["O", 0.0627, 0.7065, 0.5693], ["O", 0.9537, 0.7357, 0.9348], ["Ga", 0.1305, 0.5746, 0.9419], ["O", 0.1228, 0.2293, 0.9487], ["O", 0.4331, 0.3061, 0.5305], ["O", 0.1452, 0.3157, 0.5134], ["O", 0.0738, 0.1408, 0.4729], ["O", 0.5405, 0.2014, 0.9313], ["O", 0.7494, 0.0185, 0.6929], ["O", 0.9242, 0.1419, 0.9563], ["O", 0.6584, 0.3319, 0.8576], ["O", 0.8659, 0.726, 0.8454], ["O", 0.3358, 0.0249, 0.8024], ["Ga", 0.854, 0.524, 0.6331], ["Ta", 0.4683, 0.757, 0.685], ["O", 0.1773, 0.6647, 0.7482], ["O", 0.6521, 0.9479, 0.8419], ["O", 0.874, 0.9632, 0.8342], ["Ga", 0.2958, 0.97, 0.6805], ["O", 0.9086, 0.3624, 0.7803], ["O", 0.9955, 0.5821, 0.6409], ["O", 0.0571, 0.8868, 0.6126], ["O", 0.023, 0.9769, 0.6937], ["O", 0.1729, 0.4953, 0.6901], ["O", 0.9143, 0.3101, 0.4841], ["O", 0.6171, 0.6384, 0.9703], ["Ga", 0.7991, 0.4033, 0.5473], ["Ga", 0.0232, 0.7329, 0.6274], ["O", 0.2807, 0.2544, 0.7976], ["O", 0.2694, 0.5033, 0.9528], ["O", 0.8718, 0.9142, 0.4648], ["O", 0.0894, 0.7538, 0.68], ["O", 0.6989, 0.0718, 0.9657], ["Ga", 0.5539, 0.7414, 0.7707], ["O", 0.548, 0.486, 0.5019], ["Ga", 0.5802, 0.3319, 0.7369], ["O", 0.0936, 0.2397, 0.8302], ["O", 0.6653, 0.3385, 0.5539], ["O", 0.8704, 0.3756, 0.6417], ["O", 0.3944, 0.3472, 0.8605], ["Ga", 0.1824, 0.3304, 0.5677], ["Ga", 0.1429, 0.5931, 0.5398], ["Ta", 0.3571, 0.4125, 0.9134], ["O", 0.3698, 0.5625, 0.883], ["O", 0.8776, 0.7281, 0.6022], ["O", 0.5784, 0.4296, 0.6979], ["O", 0.2962, 0.1338, 0.4995], ["O", 0.8783, 0.3788, 0.9889], ["Ga", 0.5983, 0.0667, 0.9246], ["O", 0.0782, 0.2157, 0.5732], ["Ta", 0.3769, 0.3758, 0.8054], ["O", 0.9366, 0.6335, 0.7667], ["O", 0.4018, 0.5174, 0.5716], ["O", 0.1241, 0.6416, 0.9897], ["Ta", 0.5111, 0.4251, 0.5514], ["O", 0.2661, 0.4973, 0.8143], ["Ga", 0.6178, 0.6384, 0.6105], ["O", 0.7189, 0.1132, 0.8894], ["O", 0.147, 0.6345, 0.8938], ["Ta", 0.8043, 0.228, 0.7701], ["Ga", 0.7338, 0.8842, 0.6678], ["Ga", 0.2079, 0.1113, 0.9305], ["Ga", 0.3118, 0.4341, 0.7013], ["Ga", 0.6815, 0.6344, 0.921], ["O", 0.2358, 0.9056, 0.7259], ["O", 0.0292, 0.4627, 0.9392], ["O", 0.3801, 0.0503, 0.7162], ["O", 0.5595, 0.6566, 0.7239], ["Ga", 0.0571, 0.0147, 0.6415], ["O", 0.1588, 0.684, 0.8242], ["O", 0.4301, 0.1503, 0.6399], ["Ga", 0.9142, 0.6394, 0.552], ["Ga", 0.1269, 0.4988, 0.6349], ["O", 0.4807, 0.3024, 0.7744], ["Ga", 0.3799, 0.8988, 0.9197], ["O", 0.7854, 0.5338, 0.9376], ["O", 0.4831, 0.6558, 0.637], ["O", 0.599, 0.7333, 0.8242], ["O", 0.2905, 0.2625, 0.5973], ["O", 0.0071, 0.5666, 0.5154], ["O", 0.8658, 0.2002, 0.8251], ["Ga", 0.6115, 0.3244, 0.9084], ["Ta", 0.9065, 0.8136, 0.8914], ["O", 0.042, 0.847, 0.8676], ["Ga", 0.9727, 0.997, 0.9541], ["O", 0.9464, 0.088, 0.5316], ["Ta", 0.7782, 0.8352, 0.5758], ["Ta", 0.0087, 0.2205, 0.5184], ["O", 0.5276, 0.9458, 0.9102], ["O", 0.3873, 0.8684, 0.6611], ["Ga", 0.6262, 0.2409, 0.5953], ["Ga", 0.8518, 0.501, 0.7702], ["O", 0.5043, 0.4968, 0.8164], ["Ga", 0.1989, 0.6485, 0.6913], ["O", 0.3333, 0.0354, 0.9459], ["O", 0.914, 0.8784, 0.5446], ["O", 0.7877, 0.4834, 0.5011], ["O", 0.822, 0.2147, 0.7152], ["Ta", 0.9765, 0.3241, 0.835], ["Ga", 0.2738, 0.9916, 0.5172], ["Ga", 0.0573, 0.8627, 0.5575], ["O", 0.2809, 0.8605, 0.8829], ["O", 0.3357, 0.2895, 0.9457], ["O", 0.6365, 0.6633, 0.471], ["O", 0.122, 0.0001, 0.9544], ["O", 0.7245, 0.7564, 0.768], ["Ga", 0.848, 0.9921, 0.5106], ["O", 0.7913, 0.5624, 0.723], ["O", 0.2339, 0.123, 0.8766], ["Ga", 0.6039, 0.8417, 0.8773], ["O", 0.2004, 0.4074, 0.886], ["Ga", 0.1595, 0.5311, 0.852], ["Ga", 0.683, 0.5912, 0.5159], ["O", 0.5224, 0.3477, 0.6074], ["O", 0.5076, 0.421, 0.9276], ["O", 0.0868, 0.3516, 0.6306]]}, "definitions": "The barrier for holes is the channel's valence edge less the insulator's, and that for electrons is the insulator's conduction edge less the channel's. By our own rule, the glass's valence edge passes over one filled level for every 20 anions, which in oxides usually puts it 0.2 to 0.7 eV under the highest, and with nitrogen can put it further. Its conduction edge passes over up to as many empty levels that are spread over fewer than ten atoms.", "run_times": ["r²SCAN and HSE06 on the channel's crystal in our DFT code (8 atoms): 52 s on 16 vCPUs (AMD EPYC).", "melt, quench and vibrations of the glass with PET-MAD, 6 runs (119 atoms): 1,304 to 4,100 s each on 4 vCPUs (AMD EPYC, Intel Xeon).", "r²SCAN relaxation of the glass in our DFT code, 6 runs (119 atoms): 457 to 924 s each on 16 vCPUs (AMD EPYC, Intel Xeon).", "levels of the glass in our DFT code, once with HSE06 and twice with dielectric-dependent PBE0, 6 runs (119 atoms): 410 to 1,255 s each on 16 vCPUs (AMD EPYC, Intel Xeon).", "melt and quench of the insulator on the channel with PET-MAD, 10 runs (273 atoms): 651 to 1,798 s each on 16 vCPUs (AMD EPYC, Intel Xeon).", "r²SCAN relaxation of the stack in our DFT code, 10 runs (273 atoms): 315 to 764 s each on 16 vCPUs (AMD EPYC, Intel Xeon)."]}